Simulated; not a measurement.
{"conductor": "CoAl (CsCl type)", "space_group": "Pm-3m (221)", "shape": "a free-standing (110) film", "atoms_in_the_bare_cut's_repeat": "Al15Co15", "nominal_thickness_nm_at_PBEsol's_lattice": 2.99, "series": ["The (110) films of CoAl (CsCl type)", "Conductors' bare films of about 3 nm in thickness"], "about": "The ballistic conductance counts the channels that are open along the current, with the atoms at rest. It's the most that this perfect periodic structure could pass, with ideal contacts, and isn't a resistivity: a real line conducts far less once it's longer than a mean free path, and roughness can scatter its surface's states most.", "method": "Plane-wave PAW DFT in VASP, in PBEsol, r²SCAN and RPBE, at 450 eV, with the datasets Al and Co, about 15 Å of vacuum and no dipole correction. The structure is PBEsol's, and in r²SCAN and RPBE it's scaled evenly to that method's own bulk volume, without being relaxed again. The self-consistent run, which gives the work function, has a Gaussian smearing of 0.06 eV, and k-points that span 60 Å or more. In its fixed potential we took the bands and their slopes at 192 k-points in PBEsol. Our own script then continued each level linearly across its cell of that mesh, found the chemical potential at 300 K, and averaged the number of open channels over the electrons' energies. The bulk's values are calculated likewise, along the same direction. The nominal thickness is that of a layer that holds the conductor's atoms at the bulk's mean volume for an atom. The excess energy is at 0 K, over as much of the bulk crystal as its atoms make. 1 fΩ m² is 10⁻¹⁵ Ω m², and one quantum is 77.5 µS.", "structure_found_by": "It's a flat cut through the crystal. It keeps PBEsol's bulk lattice along its plane, in the shortest repeat. PBEsol relaxed all its atoms, both as cut and from a shaken start with no symmetry. The shaken one ended no lower, to within 9 meV, so PBEsol then relaxed the other. Longer repeats and other packings weren't searched, so it needn't be the lowest form, and a real film might reconstruct or break up. PBEsol's relaxation has 0.1 eV of smearing, and k-points that span 40 Å or more. With those it also tried a start with parallel moments and one with mixed signs. No moment of 0.1 μB stayed that lowers the cell by 3 meV, so the final runs start with no spin.", "tests": "Our sums gave free electrons' exact conductance within 1% in one, two and three dimensions, but they can miscount at a node or a small gap, usually upwards, unless the mesh there is very fine. Several metals' bulk conductances are within about 1% of those that a second code, our DFT code, gave by another method, and CoSi's and CuAl2's within 3%. A finer mesh moved most tested bulks' by at most about 1%. In seven films, of Cu, Ru, Mo, NiAl, MoP, CoSi and NbAs, a cutoff of 600 eV, 5 Å more vacuum, denser k-points or a finer mesh for the bands moved r²SCAN's conductance by at most 1.1%, its excess energy by 0.4% and its work function by 0.03 eV (0.7%). ", "lab_check": "The conductance hasn't been checked against measurements. The work functions missed our check, on 24 clean faces of ten elements, in films of 1.5 nm or more, against Derry, Kern and Worth's recommended values (as arXiv:1902.07811 quotes them). On average r²SCAN's were 0.28 eV (5.9%) off, PBEsol's 0.20 eV (4.2%) and RPBE's 0.41 eV (8.7%), mostly too low, where our mark was 5%. Their changes between faces were 38 to 43% off, against a mark of 35%, though about 89% had the right sign.", "results": {"PBEsol": {"ballistic_conductance_along": {"[001]": {"in_quanta_of_2e2_over_h_per_nm_of_width": 20.2, "per_area_of_the_cross_section_per_fOhm_m2": 0.521, "the_bulk's_per_fOhm_m2": 0.486, "over_the_bulk's": 1.07, "quanta_with_the_chemical_potential_shifted_by_eV": {"-0.2": 20.5, "-0.1": 19.4, "+0.1": 22.8, "+0.2": 28.6}, "conductivity_over_the_bulk's_if_all_states_had_one_lifetime": 0.865}, "[1-10]": {"in_quanta_of_2e2_over_h_per_nm_of_width": 14.3, "per_area_of_the_cross_section_per_fOhm_m2": 0.371, "the_bulk's_per_fOhm_m2": 0.436, "over_the_bulk's": 0.851, "quanta_with_the_chemical_potential_shifted_by_eV": {"-0.2": 15.5, "-0.1": 13.9, "+0.1": 17.2, "+0.2": 22.9}, "conductivity_over_the_bulk's_if_all_states_had_one_lifetime": 0.706}}, "density_of_states_at_the_chemical_potential_per_eV_and_atom_of_the_conductor": 0.374, "the_bulk's_density_of_states": 0.343, "work_function_eV": 4.95, "excess_energy_eV_per_atom": 0.113, "excess_energy_per_nominal_surface_J_m2": 2.4}, "r²SCAN": {"lengths_scaled_by": 0.9994, "ballistic_conductance_along": {"[001]": {"in_quanta_of_2e2_over_h_per_nm_of_width": 17.7, "per_area_of_the_cross_section_per_fOhm_m2": 0.459, "the_bulk's_per_fOhm_m2": 0.416, "over_the_bulk's": 1.1, "quanta_with_the_chemical_potential_shifted_by_eV": {"-0.2": 18.4, "-0.1": 19.0, "+0.1": 19.7, "+0.2": 24.8}, "conductivity_over_the_bulk's_if_all_states_had_one_lifetime": 0.84}, "[1-10]": {"in_quanta_of_2e2_over_h_per_nm_of_width": 12.8, "per_area_of_the_cross_section_per_fOhm_m2": 0.332, "the_bulk's_per_fOhm_m2": 0.379, "over_the_bulk's": 0.875, "quanta_with_the_chemical_potential_shifted_by_eV": {"-0.2": 13.7, "-0.1": 13.7, "+0.1": 14.2, "+0.2": 17.8}, "conductivity_over_the_bulk's_if_all_states_had_one_lifetime": 0.72}}, "density_of_states_at_the_chemical_potential_per_eV_and_atom_of_the_conductor": 0.333, "the_bulk's_density_of_states": 0.299, "work_function_eV": 4.92, "excess_energy_eV_per_atom": 0.114, "excess_energy_per_nominal_surface_J_m2": 2.43}, "RPBE": {"lengths_scaled_by": 1.0172, "ballistic_conductance_along": {"[001]": {"in_quanta_of_2e2_over_h_per_nm_of_width": 19.7, "per_area_of_the_cross_section_per_fOhm_m2": 0.5, "the_bulk's_per_fOhm_m2": 0.467, "over_the_bulk's": 1.07, "quanta_with_the_chemical_potential_shifted_by_eV": {"-0.2": 19.8, "-0.1": 19.0, "+0.1": 22.7, "+0.2": 29.0}, "conductivity_over_the_bulk's_if_all_states_had_one_lifetime": 0.862}, "[1-10]": {"in_quanta_of_2e2_over_h_per_nm_of_width": 13.9, "per_area_of_the_cross_section_per_fOhm_m2": 0.355, "the_bulk's_per_fOhm_m2": 0.419, "over_the_bulk's": 0.847, "quanta_with_the_chemical_potential_shifted_by_eV": {"-0.2": 15.1, "-0.1": 13.9, "+0.1": 17.0, "+0.2": 22.9}, "conductivity_over_the_bulk's_if_all_states_had_one_lifetime": 0.707}}, "density_of_states_at_the_chemical_potential_per_eV_and_atom_of_the_conductor": 0.402, "the_bulk's_density_of_states": 0.374, "work_function_eV": 4.73, "excess_energy_eV_per_atom": 0.095, "excess_energy_per_nominal_surface_J_m2": 1.96}}, "agreement_on_the_conductance_per_area": {"[001]": {"range_across_methods_as_percent_of_their_mean": 13, "it_is": "above the bulk's in every method"}, "[1-10]": {"range_across_methods_as_percent_of_their_mean": 11, "it_is": "below the bulk's in every method"}}, "inside_the_film": {"about": "In PBEsol. The shares of the conductance along [001] weigh each state by its projections on the atoms' spheres, which favour d orbitals.", "layers": 15, "spacings_of_the_top_layers_in_the_bulk_and_here_A": [[1.996, 2.012], [1.996, 1.991], [1.996, 1.996]], "percent_of_the_conductance_by_layer_from_the_top": [["AlCo", 13.3], ["AlCo", 7.0], ["AlCo", 5.5], ["AlCo", 5.0], ["AlCo", 5.4], ["AlCo", 5.4], ["AlCo", 5.5], ["AlCo", 5.7], ["AlCo", 5.5], ["AlCo", 5.4], ["AlCo", 5.4], ["AlCo", 5.0], ["AlCo", 5.5], ["AlCo", 7.0], ["AlCo", 13.3]], "surface_states": {"about": "States with over three quarters of their weight within 5 Å of the outermost atoms. We haven't tested which of them are topological.", "percent_of_the_conductance": 24, "percent_of_the_atoms_that_lie_there": 40}}, "structure_in_PBEsol": {"repeat_A": [[2.8232, 0.0, 0.0], [0.0, 3.9926, 0.0]], "currents'_directions": {"[001]": [1.0, 0.0, 0.0], "[1-10]": [0.0, 1.0, 0.0]}, "atoms_A": [["Al", 1.412, 1.996, 7.369], ["Co", 0.0, 0.0, 7.566], ["Al", 1.412, 0.0, 9.469], ["Co", 0.0, 1.996, 9.49], ["Al", 1.412, 1.996, 11.459], ["Co", 0.0, 0.0, 11.483], ["Al", 1.412, 0.0, 13.462], ["Co", 0.0, 1.996, 13.471], ["Al", 1.412, 1.996, 15.46], ["Co", 0.0, 0.0, 15.463], ["Al", 1.412, 0.0, 17.457], ["Co", 0.0, 1.996, 17.457], ["Al", 1.412, 1.996, 19.453], ["Co", 0.0, 0.0, 19.454], ["Al", 1.412, 0.0, 21.45], ["Co", 0.0, 1.996, 21.45], ["Al", 1.412, 1.996, 23.447], ["Co", 0.0, 0.0, 23.446], ["Al", 1.412, 0.0, 25.443], ["Co", 0.0, 1.996, 25.443], ["Al", 1.412, 1.996, 27.44], ["Co", 0.0, 0.0, 27.437], ["Al", 1.412, 0.0, 29.438], ["Co", 0.0, 1.996, 29.429], ["Al", 1.412, 1.996, 31.441], ["Co", 0.0, 0.0, 31.417], ["Al", 1.412, 0.0, 33.431], ["Co", 0.0, 1.996, 33.41], ["Al", 1.412, 1.996, 35.531], ["Co", 0.0, 0.0, 35.334]]}, "run_times": ["PBEsol relaxation of a bulk crystal, in VASP (2 atoms): 5 s on 16 vCPUs (AMD EPYC).", "PBEsol bands of a bulk crystal, in VASP (2 atoms): 82 s on 16 vCPUs (AMD EPYC).", "r²SCAN relaxation of a bulk crystal, in VASP, 2 runs (2 atoms): 16 to 30 s each on 16 vCPUs (AMD EPYC).", "r²SCAN bands of a bulk crystal, in VASP (2 atoms): 194 s on 16 vCPUs (AMD EPYC).", "RPBE relaxation of a bulk crystal, in VASP, 2 runs (2 atoms): 6 to 12 s each on 16 vCPUs (AMD EPYC).", "RPBE bands of a bulk crystal, in VASP (2 atoms): 70 s on 16 vCPUs (AMD EPYC).", "PBEsol relaxation of a film, in VASP, 3 runs (30 atoms): 307 to 1,277 s each on 32 vCPUs (AMD EPYC, Intel Xeon).", "PBEsol single point of a film, in VASP, 2 runs (30 atoms): 1,309 to 3,344 s each on 32 vCPUs (AMD EPYC).", "PBEsol bands of a film, in VASP (30 atoms): 1,837 s on 32 vCPUs (AMD EPYC).", "PBEsol single point of a bulk crystal, in VASP (2 atoms): 19 s on 16 vCPUs (AMD EPYC).", "r²SCAN bands of a film, in VASP (30 atoms): 2,927 s on 32 vCPUs (AMD EPYC).", "r²SCAN single point of a bulk crystal, in VASP (2 atoms): 67 s on 16 vCPUs (AMD EPYC).", "RPBE bands of a film, in VASP (30 atoms): 2,340 s on 32 vCPUs (Intel Xeon).", "RPBE single point of a bulk crystal, in VASP (2 atoms): 67 s on 16 vCPUs (AMD EPYC)."]}